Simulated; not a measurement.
{"formula": "Ni2PtZn2", "space_group": "C2/m", "property": "Bader charges", "method": {"name": "r²SCAN, with Bader's analysis of the density", "program": "our DFT code", "known_error": "In our tests on over 100 crystals, our DFT code's and VASP's mean charges of an element differed by 0.01 e in the median, and by about 0.3 e at most, in perchlorates, where our DFT code's match a calculation with all the electrons."}, "notes": ["A Bader charge is not an oxidation state: in a salt it's usually smaller, and in an alloy it also counts how the atoms share the space.", "Our own script averages the atoms' charges, and gives any maximum of the density on a bond between two like atoms of a non-metal or metalloid to those atoms.", "Electrons between the atoms, as in an electride, count as an atom's unless the density has a maximum there.", "The values leave out spin–orbit coupling."], "structure": {"cell": {"a": 8.105, "b": 3.73, "c": 5.765, "beta": 134.21}, "sites": [["Ni", "4i", 0.1946, 0, 0.5955], ["Pt", "2a", 0, 0, 0], ["Zn", "4i", 0.4115, 0, 0.2129]], "relaxed_in": "r²SCAN", "starting_structure": "a calculated one from the Alexandria database"}, "values": {"mean_charges_e": {"Ni": 0.01, "Pt": -0.87, "Zn": 0.42}, "mean_basin_volumes_Å3": {"Ni": 11.4, "Pt": 18.1, "Zn": 10.8}}, "ground_state": {"method": "r²SCAN", "program": "our DFT code", "energy_above_hull_meV_per_atom": 98, "magnetic_order": "none"}, "run_times": {"this_property": ["Our DFT code, r²SCAN single point with Bader charges (5 atoms, 1,296 k-points): 17 s on 4 vCPUs (AMD EPYC)."]}}